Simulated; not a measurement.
{"property": "XPS core-level shifts at a defect", "host": "quartz-type GeO₂", "formula": "GeO2", "space_group": "P3_121", "defect": "Y on a site of Ge next to a vacancy of O", "symbol": "Y_Ge–v_O(+1)", "charge": 1, "series": ["Core-level shifts of Y in quartz-type GeO₂", "Core-level shifts of the host's atoms around a guest on a site of Ge next to a vacancy of O in quartz-type GeO₂"], "method": "Every value is calculated by DFT, and not measured, in the plane-wave PAW program VASP 6.6.1. The cell has 126 sites, on a lattice from r²SCAN in our DFT code, with one mean-value k-point, a cutoff of 410 eV, a finer grid for the density than usual and the PAW files Ge_d_GW, O and Y_sv. The start is the lowest state of this charge in an earlier search of many sites, shapes and spins, in r²SCAN and HSE06. Its relaxation is in the meta-GGA r²SCAN, as a closed shell. That state's bonds, charges and core levels are used to choose at most three atoms, within 5.5 Å of the defect. On that structure, r²SCAN, the screened hybrid HSE06 and the GGA PBEsol give each one's binding energy as the difference of two total energies (ΔSCF), without and with a whole core hole. Its electron leaves the cell, the valence electrons relax, and the atoms and the other core electrons are held. The hole has no spin, and there is no spin–orbit coupling. Such an energy holds a constant of the PAW file, so only its shift is given, from a reference in the same supercell. Our own code aligns each cell with the perfect one by its far atoms' core levels, and takes out the potential of a charged defect's images, as Kumagai and Oba's point charges (Phys. Rev. B 89, 195205) in the crystal's calculated static permittivity. Bader charges are from critic2, with the smooth valence density summed in the whole density's basins, so they can differ from all-electron ones. The warm-ups start from neutral atoms' density, which in a charged cell draws a harmless warning from VASP's mixer (BRMIX).", "definitions": "A positive shift is to a higher binding energy. It's that between two peaks of one sample, with one Fermi level, in the limit of few defects. A defect that moves the Fermi level also moves all the peaks together, which isn't counted. A charged defect's own potential is counted, with no screening by free carriers or by a nearby defect of the other sign. The initial-state part is from the Kohn–Sham core level in the ground state, and the screening part is the rest, which is negative where the electrons screen the hole better than at the reference. The final state is the one that an SCF with a closed shell reached, and there are no satellites, widths or intensities. Few atoms lie beside a dilute defect, so a shift doesn't show that its peak could be seen. A small v is a vacancy.", "lab_check": "This method missed its lab check, whose mark was a mean miss of 25%. On 36 shifts of a host's atom with one or two known bonds changed, r²SCAN's mean miss was 0.63 eV, or 56% of the measured shifts' mean size (59% in HSE06 and 52% in PBEsol). Of the 34 that were measured at 0.3 eV or more, it gave 33 the right sign and 1 almost no shift, but it gave the smaller shift of Si–H in silicon the wrong sign. All are lines of O, C, Si, Ge or As, so no metal's line was checked, and none was measured at a lone defect in a bulk crystal. They are of the same bond at a surface, at an interface or in a film, where its strain, screening and charge differ. Our shift was too large in 13 of the 14 where our defect was charged (mostly O–H), and too small in 15 of the 22 where it was neutral. On 6 shifts between two forms of a guest, mostly in heavily doped or implanted samples, r²SCAN's mean miss was 2.55 eV (89%), with every sign right. Most of that miss is from two shifts in SiO₂ between forms of opposite charge, which it made about 2.5 times too large.", "known_error": "In our tests in r²SCAN, a cell about twice as large moved 35 shifts at 16 charged defects by a mean 0.02 eV (1.5% of their mean size) and at most 0.08, and 12 shifts at 6 neutral ones by a mean 0.04 eV (6%) and at most 0.15, at a deep defect in silicon. A cutoff of 600 eV with harder PAW files for the light elements moved 20 shifts by a mean 0.01 eV (0.7%). Like atoms' core levels in the perfect cells differ by up to 0.04 eV, and mostly by under 0.01, so a shift of under 0.1 eV means little. Searching 61 defects again, with three times the random moves, found a lower state at 7 of their 183 stable charges (4%).", "lines": [{"line": "Y 3d", "atom": "Y2", "which": "the defect's own Y", "neighbours_in_r²SCAN": "4 O at 2.05 to 2.94 Å", "Bader_charge_in_r²SCAN_e": 2.23, "against": "the line of Y_Ge(-1) in the same crystal", "shift_eV": {"r²SCAN": 2.41, "HSE06": 2.42, "PBEsol": 2.3}, "agreement_between_methods": "The three methods agree on the sign. They span 0.12 eV, or 5% of their mean size.", "parts_in_r²SCAN_eV": {"initial_state": 2.48, "screening": -0.07}, "alignment_and_images_included_in_r²SCAN_eV": 1.03, "reference_sites_in_r²SCAN": [{"neighbours": "4 O at 2.11 to 2.12 Å", "Bader_charge_e": 2.23}]}, {"line": "O 1s", "atom": "O8", "which": "the O whose bonds the defect changes most, or one of several such, which is on or near a site of its own, 2.1 Å from the nearest part of the defect", "neighbours_in_r²SCAN": "1 Ge at 1.71 Å and 1 Y at 2.07 Å", "Bader_charge_in_r²SCAN_e": -1.28, "against": "the line of O in the perfect crystal", "shift_eV": {"r²SCAN": -1.09, "HSE06": -1.15, "PBEsol": -1.0}, "agreement_between_methods": "The three methods agree on the sign. They span 0.15 eV, or 14% of their mean size.", "parts_in_r²SCAN_eV": {"initial_state": -0.94, "screening": -0.15}, "alignment_and_images_included_in_r²SCAN_eV": 0.51, "reference_sites_in_r²SCAN": [{"neighbours": "2 Ge at 1.75 to 1.76 Å", "Bader_charge_e": -1.26}]}, {"line": "O 1s", "atom": "O6", "which": "of the O at and around the defect, the one with the largest initial-state shift, which is on or near a site of its own, 1.9 Å from the nearest part of the defect", "neighbours_in_r²SCAN": "3 Ge at 1.89 to 1.93 Å", "Bader_charge_in_r²SCAN_e": -1.28, "against": "the line of O in the perfect crystal", "shift_eV": {"r²SCAN": 2.33, "HSE06": 2.41, "PBEsol": 2.21}, "agreement_between_methods": "The three methods agree on the sign. They span 0.20 eV, or 9% of their mean size.", "parts_in_r²SCAN_eV": {"initial_state": 2.68, "screening": -0.35}, "alignment_and_images_included_in_r²SCAN_eV": 0.49, "reference_sites_in_r²SCAN": [{"neighbours": "2 Ge at 1.75 to 1.76 Å", "Bader_charge_e": -1.26}]}], "structure_in_r²SCAN": {"shape": "One Ge lies between the sites, with 4 O at 1.72 to 1.89 Å. One Y lies 0.55 Å from a 4-fold site of Ge, with 4 O at 2.05 to 2.94 Å. A 2-fold site of O is empty, 3.11 Å from the Ge and 1.21 Å from the Y. A 4-fold site of Ge is empty, 1.37 Å from the Ge and 2.73 Å from the Y. The two empty sites are 1.75 Å apart. Those two atoms are 4.10 Å apart.", "largest_force_eV_per_Å": 0.02, "nearest_and_most_shifted_atoms": {"columns": "atom, x, y and z (Å from the defect's middle), Bader charge (e), and initial-state shift (eV; Ge 2p, O 1s and Y 3d) from its own site in the perfect crystal, or for one of the defect's own atoms from its reference", "rows": ["Ge1 1.367 -0.603 -1.526 +2.47 +1.52", "Y2 -1.477 0.331 1.272 +2.23 +2.48", "O3 2.165 -0.619 0.000 -1.30 +0.98", "O4 0.103 -1.775 -1.327 -1.24 +1.04", "O5 0.537 0.861 -1.980 -1.25 +1.16", "O6 2.731 -0.830 -2.818 -1.28 +2.68", "O7 -2.587 1.933 1.924 -1.28 -0.89", "O8 -2.736 -0.436 -0.183 -1.28 -0.94", "O9 -2.147 -0.832 2.859 -1.27 -0.92", "O10 0.323 0.751 3.562 -1.29 +0.91", "O11 2.226 1.675 1.704 -1.27 +0.78", "Ge12 1.409 2.315 -2.494 +2.51 +0.81", "O13 2.774 -3.367 -1.830 -1.26 +0.90", "Ge14 -1.139 -2.168 -2.547 +2.52 +0.58", "O15 -0.198 -2.498 1.862 -1.27 +0.44", "Ge16 3.941 -2.216 -2.400 +2.49 +1.28", "Ge17 2.959 0.279 -4.381 +2.49 +1.29", "O18 4.748 -2.530 -3.897 -1.23 +0.96"]}, "references": {"Y_Ge(-1)": "One Y lies on a 4-fold site of Ge, with 4 O at 2.11 to 2.12 Å."}, "primitive_cell_Å": ["4.9873 0.0000 0.0000", "-2.4936 4.3191 0.0000", "0.0000 0.0000 5.6746"], "supercell_matrix": [[0, 1, -2], [2, -1, 0], [-3, -2, 0]], "nearest_image_Å": 12.4}, "run_times": ["r²SCAN relaxation in VASP, with core levels and a triplet's single point, 2 runs (125 to 126 atoms): 1,363 to 1,589 s each on 16 vCPUs (Intel Xeon).", "r²SCAN relaxation of the perfect cell in VASP, with core levels (126 atoms): 855 s on 16 vCPUs (AMD EPYC).", "r²SCAN single point in VASP, and its Bader charges in critic2, 3 runs (125 to 126 atoms): 417 to 512 s each on 16 vCPUs (AMD EPYC, Intel Xeon).", "r²SCAN single points without a core hole and with each, in VASP, from a semilocal warm-up, 3 runs (125 to 126 atoms): 599 to 1,055 s each on 16 vCPUs (AMD EPYC, Intel Xeon).", "HSE06 single point without a core hole, in VASP, from a semilocal warm-up, 3 runs (125 to 126 atoms): 1,327 to 1,866 s each on 16 vCPUs (AMD EPYC).", "HSE06 single point with a core hole, in VASP, from a semilocal warm-up, 5 runs (125 to 126 atoms): 1,165 to 1,624 s each on 16 vCPUs (AMD EPYC, Intel Xeon).", "PBEsol single points without a core hole and with each, in VASP, from a semilocal warm-up, 3 runs (125 to 126 atoms): 282 to 751 s each on 16 vCPUs (AMD EPYC, Intel Xeon).", "PBEsol single point without a core hole, in VASP, from a semilocal warm-up (126 atoms): 123 s on 16 vCPUs (AMD EPYC)."]}